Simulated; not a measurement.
{"series": "The intrinsic stacking fault on (1 1 1) in zinc-blende GaAs(1−x)Sb(x)", "what_changes": "the composition", "about": "These values are gathered from the members' own records, and the series may have further members that aren't given here. A pair of members is compared in the methods that have both. The methods disagree on it if two put it in opposite orders, each by more than any stated margin, and it's otherwise too close to tell if one is within that margin. Signs are counted likewise. A percentage is null where the mean size is within the margin. Agreement between methods doesn't show that they're right.", "quantities": [{"quantity": "the fault's energy, in mJ/m²", "methods_and_checks": ["r²SCAN relaxed a member in the DFT code, with plane waves and PAW, and any other functional is a single point on that structure, scaled to its own volume but for HSE06 and TASK. The changes from the pure host missed their check against six measured alloys, of Cu, Ag, Ni and Ge. All fell, as measured, but five fell too far, and the median error was 91% (19 mJ/m²). In Cu that can take the energy below zero, where the measured ones stay positive. The one semiconductor was GeSi, whose measured change is within its own error. Real alloys needn't be random."], "members": [{"member": "x = 0", "r2SCAN": 51.5, "HSE06": 43.8, "PBEsol": 46.8}, {"member": "x = 0.25", "note": "Its 3 quasirandom cells span 0.8 mJ/m².", "r2SCAN": 49.4, "HSE06": 42.2, "PBEsol": 45.0}, {"member": "x = 0.5", "note": "Its 3 quasirandom cells span 0.8 mJ/m².", "r2SCAN": 47.1, "HSE06": 40.4, "PBEsol": 43.4}, {"member": "x = 0.75", "note": "Its 3 quasirandom cells span 1.1 mJ/m².", "r2SCAN": 47.0, "HSE06": 40.8, "PBEsol": 44.1}], "agreement": {"margin": 3.0, "all methods": {"on_each_member's_sign": {"agree": 4, "disagree": 0}, "on_each_pair's_order": {"agree": 1, "disagree": 0, "too_close_to_tell": 5}}, "HSE06 against r2SCAN": {"on_each_member's_sign": {"agree": 4, "disagree": 0}, "on_each_pair's_order": {"agree": 1, "disagree": 0, "too_close_to_tell": 5}, "mean_difference": -6.95, "mean_absolute_difference_as_percent_of_the_mean_size": 14.3, "mean_absolute_difference_in_changes_between_members_as_percent_of_their_mean_size": null}, "PBEsol against r2SCAN": {"on_each_member's_sign": {"agree": 4, "disagree": 0}, "on_each_pair's_order": {"agree": 1, "disagree": 0, "too_close_to_tell": 5}, "mean_difference": -3.93, "mean_absolute_difference_as_percent_of_the_mean_size": 8.1, "mean_absolute_difference_in_changes_between_members_as_percent_of_their_mean_size": null}}}]}